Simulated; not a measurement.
{"formula": "Zr2PS", "space_group": "R3m", "property": "plasma frequency and Fermi velocity", "method": {"name": "r²SCAN", "program": "The DFT code and BoltzTraP2 26.3.1", "known_error": "In our tests on 28 metals, its plasma frequencies missed the measured ones by 13% in the median and were mostly too high, most of all in the magnets Fe and FeSn, at 1.7 and 2.6 times the measured."}, "notes": ["BoltzTraP2 interpolated the bands from 290 irreducible k-points. The sums over the Fermi surface are at 300 K, without spin–orbit coupling. The plasma frequency is Drude's, unscreened. All electrons are taken to have one mean free path λ, which isn't calculated. Correlations that make electrons heavier are left out."], "structure": {"cell": {"a": 3.629, "c": 19.392}, "sites": [["Zr", "3a", 0, 0, 0], ["Zr", "3a", 0, 0, 0.1802], ["P", "3a", 0, 0, 0.5897], ["S", "3a", 0, 0, 0.4209]], "relaxed_in": "r²SCAN", "starting_structure": "a calculated one from the Alexandria database"}, "values": {"plasma_frequency_eV": 4.23, "rms_fermi_velocity_1e5_m_per_s": 4.29, "resistivity_times_mean_free_path_1e-16_ohm_m2": 12.4, "lowest_plasma_frequency_eV": 4.02, "highest_plasma_frequency_eV": 4.64, "resistivity_times_mean_free_path_along_best_axis_1e-16_ohm_m2": 9.91, "resistivity_times_mean_free_path_along_worst_axis_1e-16_ohm_m2": 14.2}, "ground_state": {"method": "r²SCAN", "program": "dft", "energy_above_hull_meV_per_atom": 100, "magnetic_order": "none"}, "notes_on_the_results": {"notes": ["The plasma frequency is 4.02 eV in the ab plane and 4.64 along c, with a root mean square of 4.23. On their own k-mesh, these sums have 0.69 states per eV and atom at the Fermi level.", "The resistivity times λ is 14.2 × 10⁻¹⁶ Ω m² in the ab plane and 9.91 along c, with a harmonic mean of 12.4."]}, "run_times": {"this_property": ["r²SCAN single point with band energies, 3 runs (4 atoms, 722 k-points): from 7 s (bands at 132 k-points) to 15 s (bands at 320 k-points) on 4 vCPUs (AMD EPYC), summing to 35 s.", "BoltzTraP2, band interpolation and Boltzmann transport, 2 runs (4 atoms, 5 bands): 4 s (132 irreducible k-points) and 4 s (290 irreducible k-points) on 4 vCPUs (AMD EPYC).", "Together these used 2.9 vCPU-minutes."]}}